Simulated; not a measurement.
{"material": "amorphous Zr₆₄Al₃₆ oxide", "family": "amorphous high-κ oxides", "design": {"base": "Zr", "second": "Al", "second_percent": 36, "third": null, "third_percent": 0, "fourth": null, "fourth_percent": 0, "nitrogen": 0}, "nominal_atomic_percent": {"Al": 12.77, "O": 64.54, "Zr": 22.7}, "method": "One cell of this glass, which learned potentials quenched from the melt and DFT then relaxed. One cell's values scatter about the glass's. Springs kept the hot anions from pairing. So fast a quench leaves more disorder than a real glass has, and the composition may really crystallise or unmix. VASP then calculated the cells in r²SCAN+rVV10 at one k-point, without spin. A cell counts as relaxed if no force is over 0.15 eV/Å. A learned potential proposes how the ions follow a strain or a field, and directions in which it slides are pinned. That can leave one cell's modulus a fifth too high. The moduli are Voigt's averages, an upper bound. Neighbours are counted within 1.32 times the cation's usual distance to its three nearest anions, and their means are over the cations. The mean bond length averages each kind of bond's median. The formation energy is from the elements' crystals and molecules, whose runs had their own cutoff and k-meshes, with no correction. The electrons' responses are plain r²SCAN's. The spectrum is of independent electrons on a finer mesh, with the empty bands raised by HSE06's shift. Tauc's line is fitted where α is 30,000 to 200,000 per cm, and no gap is given where it ends well below the cells' lowest transitions. The index is at 633 nm, from ε∞ in a finite field, with that spectrum's dispersion.", "check_against_measurements": {"summary": "Against measurements on dense films and bulk glasses of oxides and oxynitrides, this method's mean error, and its root-mean-square error in a change, were: density 1% low and 5% (45 cases); Young's modulus 18% low and 21% (29 cases); index 1% high and 3% (34 cases); dielectric constant κ 3% low and 37% (76 cases); Tauc gap 13% low and 23% (31 cases, and 1 with no value). Over amorphous materials of all sorts, they were 1% high and 2% for 50 bond lengths, and 1% high and 13% for 53 coordination numbers. No formation energy or thermal conductivity was compared.", "properties": {"density": {"bar": "met", "least_change_taken_as_resolved": "12%"}, "Young's modulus": {"bar": "missed, with an error in a change of 21% (23% among films), against a bar of 11% and 64% for predicting no change", "least_change_taken_as_resolved": "26%"}, "refractive index": {"bar": "missed, with an error in a change of 4.1% among films, against a bar of 3.5% and 19% for predicting no change", "least_change_taken_as_resolved": "7%"}, "dielectric constant κ": {"bar": "missed, with an error in a change of 37% (45% among films), against a bar of 15% and 90% for predicting no change", "least_change_taken_as_resolved": "57%"}, "Tauc gap": {"bar": "missed, with an error in a change of 23%, against a bar of 9% and 39% for predicting no change", "least_change_taken_as_resolved": "26%"}, "mean bond length": {"bar": "missed, with an error in a change of 2.7% among films, against a bar of 2% and 22% for predicting no change", "least_change_taken_as_resolved": "4%"}, "mean coordination number": {"bar": "missed, with an error in a change of 13% (15% among films), against a bar of 10% and 69% for predicting no change", "least_change_taken_as_resolved": "17%"}}}, "known_limit": "In the comparison with measurements, five of nine films with much La or Zr had a calculated κ of 1.6 to 1.8 times the measured one, though two of LaLuO₃ had a third too little. So a rise in κ that comes from adding either may not be real.", "atoms_in_the_cell": {"Al": 14, "O": 67, "Zr": 23}, "density_g_per_cm3": 4.747, "youngs_modulus_gpa": 158.576, "mean_coordination": 5.757, "mean_bond_length_angstrom": 2.025, "formation_energy_ev_per_atom": -3.512, "static_dielectric_constant": 17.947, "refractive_index": 2.037, "tauc_gap_ev": 5.257, "bulk_modulus_gpa": 135.642, "shear_modulus_gpa": 60.75, "electronic_dielectric_constant": 4.025, "hse06_gap_between_levels_at_gamma_ev": 5.26, "failures": [], "structure_from_the_learned_potential": {"cubic_cell_side_angstrom": 10.757, "positions_angstrom": {"Al": [[0.454, 5.826, 8.516], [8.274, 9.402, 10.042], [3.908, 7.377, 9.517], [0.106, 0.639, 9.874], [9.032, 3.624, 5.058], [1.304, 9.115, 3.178], [6.998, 1.145, 8.596], [7.349, 6.391, 5.392], [5.636, 6.135, 7.726], [6.912, 5.347, 2.978], [7.449, 0.916, 5.2], [6.456, 3.453, 6.494], [7.918, 2.004, 0.889], [9.283, 4.667, 1.155]], "O": [[6.912, 7.496, 6.916], [1.644, 3.369, 5.464], [2.408, 10.009, 2.02], [1.858, 5.436, 7.337], [0.29, 8.218, 4.706], [0.182, 10.417, 3.467], [8.823, 8.616, 3.309], [9.494, 5.489, 8.014], [8.317, 0.561, 1.821], [0.255, 7.366, 7.539], [9.11, 0.805, 4.601], [6.802, 0.741, 6.857], [8.109, 1.806, 9.886], [2.558, 2.292, 10.311], [3.529, 0.852, 4.643], [8.451, 4.546, 10.343], [7.061, 10.142, 8.966], [0.013, 5.314, 1.897], [8.307, 5.125, 4.301], [0.595, 7.797, 2.194], [10.515, 1.826, 8.63], [0.7, 5.78, 4.484], [2.587, 8.709, 4.436], [8.284, 6.002, 1.891], [4.396, 4.716, 7.883], [6.34, 5.774, 9.337], [4.005, 0.131, 0.114], [4.28, 10.525, 7.52], [2.454, 4.776, 1.661], [2.659, 8.47, 10.236], [10.246, 3.168, 3.917], [9.203, 2.974, 1.577], [5.906, 3.927, 3.308], [1.407, 2.167, 2.745], [7.33, 3.189, 8.017], [2.921, 6.007, 10.0], [0.344, 1.005, 0.798], [9.4, 9.361, 7.103], [4.83, 8.997, 5.461], [3.309, 7.388, 2.141], [5.355, 9.092, 2.642], [4.419, 4.02, 10.515], [7.405, 9.747, 5.161], [8.259, 7.71, 9.487], [6.385, 0.822, 3.748], [2.208, 8.695, 7.213], [4.056, 2.173, 2.09], [5.838, 5.73, 1.509], [10.0, 9.843, 9.805], [1.639, 10.756, 9.158], [1.118, 0.3, 6.133], [7.514, 8.898, 0.849], [5.43, 1.884, 9.091], [0.501, 6.982, 9.976], [8.939, 7.179, 5.469], [3.482, 6.317, 5.329], [9.832, 3.262, 6.623], [2.662, 2.553, 7.738], [6.26, 6.717, 4.03], [6.469, 2.969, 0.92], [4.666, 7.586, 7.988], [7.52, 2.744, 5.298], [3.434, 4.037, 3.897], [6.47, 5.205, 6.393], [0.633, 4.269, 9.383], [5.174, 7.863, 10.665], [4.892, 2.933, 5.916]], "Zr": [[4.455, 4.182, 1.795], [3.611, 0.96, 9.056], [2.775, 4.106, 9.253], [4.396, 7.665, 3.967], [6.972, 6.902, 0.203], [1.38, 4.077, 3.44], [3.02, 10.204, 5.881], [9.578, 9.596, 5.109], [1.633, 6.527, 0.94], [1.648, 7.143, 5.924], [3.344, 4.302, 6.054], [8.932, 7.463, 7.568], [6.094, 9.451, 6.948], [4.878, 2.13, 3.975], [6.285, 3.711, 9.852], [0.839, 2.097, 6.809], [4.021, 9.117, 1.091], [10.193, 1.409, 2.785], [2.402, 1.196, 1.283], [9.36, 3.54, 8.71], [1.048, 8.789, 8.939], [7.3, 9.808, 2.779], [9.935, 6.793, 3.478]]}}, "structure_relaxed_by_dft": {"cubic_cell_side_angstrom": 10.747, "positions_angstrom": {"Al": [[0.467, 5.805, 8.505], [8.268, 9.39, 10.045], [3.89, 7.391, 9.482], [0.099, 0.649, 9.867], [9.011, 3.62, 5.058], [1.299, 9.102, 3.158], [6.982, 1.141, 8.602], [7.353, 6.395, 5.401], [5.641, 6.132, 7.712], [6.903, 5.347, 2.986], [7.456, 0.901, 5.237], [6.437, 3.443, 6.498], [7.899, 1.993, 0.898], [9.264, 4.659, 1.161]], "O": [[6.921, 7.479, 6.92], [1.645, 3.351, 5.439], [2.401, 10.001, 2.015], [1.872, 5.381, 7.338], [0.312, 8.215, 4.679], [0.182, 10.404, 3.468], [8.827, 8.608, 3.33], [9.477, 5.484, 8.036], [8.296, 0.559, 1.846], [0.281, 7.29, 7.487], [9.124, 0.825, 4.645], [6.774, 0.751, 6.872], [8.101, 1.791, 9.887], [2.552, 2.298, 10.292], [3.519, 0.858, 4.605], [8.421, 4.559, 10.35], [7.058, 10.122, 8.957], [0.002, 5.304, 1.893], [8.298, 5.125, 4.307], [0.587, 7.785, 2.182], [10.501, 1.84, 8.623], [0.708, 5.774, 4.477], [2.595, 8.686, 4.4], [8.276, 6.003, 1.904], [4.412, 4.707, 7.87], [6.323, 5.771, 9.331], [3.979, 0.133, 0.095], [4.259, 10.521, 7.486], [2.431, 4.763, 1.629], [2.65, 8.493, 10.18], [10.221, 3.173, 3.914], [9.184, 2.969, 1.577], [5.917, 3.914, 3.309], [1.405, 2.162, 2.756], [7.306, 3.186, 8.022], [2.903, 6.02, 9.961], [0.347, 1.019, 0.798], [9.572, 9.324, 7.16], [4.842, 8.987, 5.432], [3.299, 7.366, 2.113], [5.35, 9.065, 2.624], [4.398, 4.04, 10.517], [7.457, 9.733, 5.238], [8.244, 7.705, 9.477], [6.387, 0.776, 3.786], [2.193, 8.695, 7.172], [4.065, 2.175, 2.09], [5.82, 5.739, 1.53], [9.982, 9.845, 9.829], [1.616, 0.01, 9.127], [1.104, 0.297, 6.098], [7.507, 8.882, 0.856], [5.414, 1.871, 9.102], [0.482, 6.994, 9.936], [8.952, 7.172, 5.481], [3.506, 6.316, 5.342], [9.813, 3.286, 6.624], [2.651, 2.544, 7.719], [6.275, 6.725, 4.035], [6.454, 2.962, 0.923], [4.676, 7.596, 7.963], [7.502, 2.733, 5.302], [3.434, 4.064, 3.876], [6.478, 5.193, 6.386], [0.631, 4.268, 9.396], [5.158, 7.849, 10.642], [4.879, 2.931, 5.906]], "Zr": [[4.442, 4.193, 1.807], [3.587, 0.964, 9.024], [2.767, 4.107, 9.237], [4.392, 7.64, 3.935], [6.965, 6.895, 0.207], [1.365, 4.077, 3.42], [3.018, 10.184, 5.837], [9.633, 9.616, 5.147], [1.62, 6.515, 0.923], [1.647, 7.121, 5.898], [3.334, 4.299, 6.039], [8.944, 7.44, 7.568], [6.06, 9.431, 6.957], [4.902, 2.125, 3.97], [6.256, 3.714, 9.849], [0.824, 2.096, 6.787], [4.006, 9.111, 1.066], [10.181, 1.412, 2.795], [2.402, 1.208, 1.281], [9.338, 3.54, 8.712], [1.006, 8.794, 8.878], [7.297, 9.779, 2.803], [9.914, 6.8, 3.473]]}}, "run_times": ["melt and quench on the learned potential PET-MAD-S 1.6 (with VASP's single points, to correct its pressure), 6 runs (96 to 104 atoms): 3,636 to 10,516 s each on 4 vCPUs (AMD EPYC, Intel Xeon).", "r²SCAN+rVV10 relaxation in VASP, 6 runs (96 to 104 atoms): 202 to 624 s each on 16 vCPUs (AMD EPYC, Intel Xeon).", "r²SCAN response to a field in VASP, 4 runs (96 to 104 atoms): 701 to 1,647 s each on 16 vCPUs (AMD EPYC, Intel Xeon).", "r²SCAN+rVV10 force constants in VASP, 4 runs (96 to 104 atoms): 539 to 858 s each on 16 vCPUs (AMD EPYC).", "r²SCAN+rVV10 elastic constants in VASP, 6 runs (96 to 104 atoms): 562 to 1,683 s each on 16 vCPUs (AMD EPYC, Intel Xeon).", "HSE06 levels in VASP, 4 runs (96 to 104 atoms): 289 to 324 s each on 16 vCPUs (AMD EPYC).", "r²SCAN optical spectrum in VASP, 4 runs (96 to 104 atoms): 446 to 859 s each on 16 vCPUs (AMD EPYC, Intel Xeon)."]}